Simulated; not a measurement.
{"formula": "Sr3CaNi", "space_group": "P2_1/m", "property": "relaxed structure and formation energy", "method": {"name": "r²SCAN", "program": "dft", "known_error": "On magnetic metals in our tests, it missed measured formation enthalpies by 0.08 eV per atom and volumes by 2% on average. Its competing phases and elements may have used any of our builds. Put on one zero, their energies agreed within 0.13 meV per atom in nine of ten, but about one magnetic run in fifty ended in another state."}, "notes": ["A learned potential took the relaxation's first steps, and DFT finished it. No distortion of lower symmetry was looked for, except any that an order of spins or orbitals brings, so the crystal may be unstable against one.", "The hull is built from a list of measured and predicted phases of these elements, in the same method. Most of those were relaxed by a learned potential and then loosely by DFT, which in a few left the potential's cell as it was.", "In our tests the cohesive energies of 22 transition metals missed by 0.4 eV per atom on average, and a compound carries its elements' errors in proportion.", "The states at the Fermi level are averaged over about 0.1 eV.", "A label such as Sr1 counts that element's sites, in the structure's order.", "Our list of phases has no other structure of this formula, so none was compared.", "r²SCAN can give a metal moments that are too large, or that the real one lacks, and can choose the wrong order."], "caution": "Some of these results are doubtful; see the notes after them.", "values": {"formation_energy_eV_per_atom": 0.043, "energy_above_hull_meV_per_atom": 89, "cohesive_energy_eV_per_atom": 2.38, "band_gap_eV": 0.0, "states_at_fermi_level_per_eV_per_atom": 0.71, "unenhanced_sommerfeld_coefficient_mJ_per_K2_per_mol_of_atoms": 1.68, "density_g_per_cm3": 2.76, "volume_Å3_per_atom": 43.49, "magnetic_order": "antiferromagnetic", "kind_of_order_is_decided_in_this_method": false, "net_moment_μB_per_formula_unit": 0.0, "dimensions_of_bonding": 3, "is_polar": false, "nearest_neighbours_Å": {"Ni–Ni": 2.27, "Sr–Ni": 2.89, "Sr–Ca": 3.86}, "neighbours": {"Sr1": "3 Ca (2 at 3.99 and 1 at 4.47 Å), 9 Sr at 4.09 to 4.53 Å and 1 Ni at 4.52 Å", "Sr2": "3 Ni (1 at 2.89 and 2 at 3.10 Å), 3 Ca (1 at 3.86 and 2 at 4.05 Å) and 7 Sr at 3.96 to 4.14 Å", "Sr3": "3 Ni (1 at 3.11 and 2 at 3.21 Å), 8 Sr at 3.96 to 4.53 Å and 2 Ca at 4.45 Å", "Ca": "8 Sr at 3.86 to 4.47 Å and 4 Ca (2 at 4.12 and 2 at 4.14 Å) [cuboctahedron]", "Ni": "2 Ni at 2.27 Å (131° apart) and 6 Sr at 2.89 to 3.21 Å"}, "lowest_mixture_of_other_formulas": [{"formula": "Sr", "share_of_atoms": 0.6}, {"formula": "CaNi", "space_group": "R-3m", "share_of_atoms": 0.4, "formation_energy_eV_per_atom": -0.114, "structure_is_from": "Alexandria"}], "energy_above_that_mixture_meV_per_atom": 89}, "structure": {"cell": {"a": 9.983, "b": 4.142, "c": 10.916, "beta": 105.55}, "sites": [["Sr", "2e", 0.0362, 0.25, 0.1838], ["Sr", "2e", 0.5979, 0.25, 0.7429], ["Sr", "2e", 0.7543, 0.25, 0.4457], ["Ca", "2e", 0.3176, 0.25, 0.9268], ["Ni", "2e", 0.4537, 0.25, 0.4757]], "relaxed_in": "r²SCAN", "before_relaxation": {"source": "a calculated one from the Alexandria database", "space_group": "P2_1/m", "cell": {"a": 10.059, "b": 4.214, "c": 10.922, "beta": 116.49}, "sites": [["Sr", "2e", 0.035, 0.25, 0.1804], ["Sr", "2e", 0.6138, 0.25, 0.7627], ["Sr", "2e", 0.7538, 0.25, 0.4598], ["Ca", "2e", 0.3221, 0.25, 0.9015], ["Ni", "2e", 0.4369, 0.25, 0.4632]]}}, "notes_on_the_results": {"notes": ["The formation energy is relative to fcc Sr (ferromagnetic in r²SCAN, unlike the real metal; the moments lower that metal by about 8 meV per Sr atom), fcc Ca and ferromagnetic fcc Ni.", "The magnetic order is undecided, since the lowest states are too close to rank with confidence."]}, "run_times": {"relaxation_and_ground_state": ["The learned potential PET-OMat, first guess at the structure, which DFT may not use (10 atoms): 9 s on 4 vCPUs (AMD EPYC).", "r²SCAN single point, 2 runs (10 atoms): 16 s (84 k-points, light settings) and 49 s (24 k-points, spin-polarised) on 4 vCPUs (Intel Xeon).", "r²SCAN single point, 19 runs (spin-polarised, light settings): from 25 s (10 atoms, 96 k-points) to 9.3 min (40 atoms, 32 k-points) on 16 vCPUs, summing to 32 min.", "r²SCAN relaxation, 5 runs (spin-polarised): from 1.8 min (10 atoms, 216 k-points, 2 steps) to 3.4 min (20 atoms, 108 k-points, 2 steps) on 16 vCPUs (Intel Xeon), summing to 13 min.", "r²SCAN single point, 2 runs (10 atoms, spin-polarised, light settings): 2.7 min (80 k-points) and 3.1 min (84 k-points) on 16 vCPUs (Intel Xeon).", "r²SCAN single point with band energies (20 atoms, 108 k-points, bands at 94 k-points, spin-polarised): 6.0 min on 16 vCPUs (Intel Xeon).", "Together these used 15 vCPU-hours."]}}